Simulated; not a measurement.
{"formula": "Li3BN2", "space_group": "P4_2/mnm", "property": "Seebeck coefficient against doping and temperature", "of": {"carriers": "holes"}, "method": {"name": "Boltzmann equation at a constant relaxation time, on r²SCAN's bands with spin–orbit coupling", "program": "The DFT code and BoltzTraP2 26.3.1", "known_error": "In our only tests with gaps over 1 eV in r²SCAN, on three oxides and TiCoSb, whose gaps reach 2.2 eV, it fell short of all 14 measured coefficients, typically by a third."}, "notes": ["BoltzTraP2 interpolated the bands from 195 k-points that symmetry leaves distinct, and misses further points near the edges by about 1 meV.", "Each mass is that of one parabolic band with as many holes and the same conductivity or Seebeck coefficient.", "While one sign of carrier conducts, the coefficient depends on how the relaxation time changes with energy, and not on its length. The second set of values has scattering in proportion to the density of states, which in doped crystals missed measurements by more, nearly always falling short, and sometimes had the wrong sign.", "Doping only moves the Fermi level in the static crystal's bands, which is crude at 10²¹ per cm³. Phonon drag and polarons are left out, and whether the crystal can be so doped or so heated isn't calculated.", "The remaining notes are on the crystal's structure and ground state.", "The gap in r²SCAN is typically 20 to 30% too narrow, by our tests."], "caution": "Some of these results are doubtful; see the notes after them.", "structure": {"cell": {"a": 4.631, "c": 5.183}, "sites": [["Li", "2a", 0, 0, 0], ["Li", "4d", 0, 0.5, 0.25], ["B", "2b", 0, 0, 0.5], ["N", "4f", 0.2956, 0.2956, 0]], "relaxed_in": "r²SCAN", "starting_structure": "a measured one from the Crystallography Open Database"}, "values": {"net_doping_per_cm3": [1e+18, 1e+19, 1e+20, 1e+21], "seebeck_coefficient_microvolt_per_K": {"300 K": [687, 489, 291, 101], "600 K": [748, 550, 351, 155], "900 K": [786, 588, 390, 194]}, "seebeck_coefficient_with_scattering_by_density_of_states_microvolt_per_K": {"300 K": [672, 473, 278, 95], "600 K": [734, 536, 338, 141], "900 K": [763, 564, 366, 166]}, "seebeck_coefficient_by_axis_microvolt_per_K": {"a": {"300 K": [687, 489, 291, 101], "600 K": [748, 549, 351, 155], "900 K": [785, 587, 389, 192]}, "c": {"300 K": [621, 423, 228, 81], "600 K": [842, 647, 458, 343], "900 K": [1025, 828, 631, 439]}}, "conductivity_over_relaxation_time_1e18_per_ohm_m_s": {"300 K": [0.019, 0.19, 1.9, 18], "600 K": [0.018, 0.18, 1.8, 17], "900 K": [0.016, 0.16, 1.6, 16]}, "conductivity_over_relaxation_time_by_axis_1e18_per_ohm_m_s": {"a": {"300 K": [0.028, 0.28, 2.8, 27], "600 K": [0.027, 0.27, 2.7, 26], "900 K": [0.024, 0.24, 2.4, 23]}, "c": {"300 K": [0.00014, 0.0014, 0.013, 0.071], "600 K": [0.00012, 0.0012, 0.012, 0.12], "900 K": [0.00026, 0.0026, 0.027, 0.33]}}, "fermi_level_below_the_valence_band_top_eV": {"300 K": [-0.15, -0.09, -0.03, 0.07], "600 K": [-0.34, -0.22, -0.1, 0.05], "900 K": [-0.55, -0.37, -0.19, 0.01]}, "conductivity_mass_in_electron_masses": {"300 K": [1.5, 1.5, 1.5, 1.5], "600 K": [1.6, 1.6, 1.6, 1.6], "900 K": [1.7, 1.7, 1.7, 1.8]}, "seebeck_mass_in_electron_masses": {"300 K": [4.5, 4.5, 4.4, 3.6], "600 K": [3.6, 3.6, 3.6, 3.2], "900 K": [3.2, 3.2, 3.2, 3.0]}, "highest_power_factor_over_relaxation_time_1e10_W_per_m_K2_s": {"300 K": 23, "600 K": 42, "900 K": 59}, "doping_at_that_power_factor_per_cm3": {"300 K": 4e+20, "600 K": 8e+20, "900 K": 1e+21}, "seebeck_coefficient_at_that_power_factor_microvolt_per_K": {"300 K": 168, "600 K": 171, "900 K": 194}, "gap_of_these_bands_eV": 4.02}, "ground_state": {"method": "r²SCAN", "program": "dft", "energy_above_hull_meV_per_atom": 0, "magnetic_order": "none"}, "notes_on_the_results": {"notes": ["The bands have a gap of 4.02 eV, against a gap of 4.02 eV without spin–orbit coupling.", "Within 0.3 eV of their top, the valence bands have maxima at A (one valley, shared by 2 bands). Valleys with a barrier of under 15 meV between them count as one.", "The values without an axis are for grains of all orientations side by side. It can conduct under 5% as well along c as it does at best, so the coefficient there is of little use.", "The highest power factor is sought among the dopings of 10¹⁷ to 10²¹ per cm³ that give the coefficient the carriers' own sign, and leave the Fermi level within 0.5 eV of the gap. At 900 K it is still rising at one of those limits."]}, "run_times": {"this_property": ["r²SCAN+SOC single point with band energies, 3 runs (12 atoms, 5×5×5 k-mesh): from 4 s (bands at 45 k-points) to 12 s (bands at 123 k-points) on 16 vCPUs, summing to 23 s.", "BoltzTraP2, band interpolation and Boltzmann transport (12 atoms, 8 bands, 195 irreducible k-points): 5 s on 4 vCPUs (AMD EPYC).", "BoltzTraP2, band interpolation and search for valleys (12 atoms, 8 bands, 195 irreducible k-points): 3 s on 4 vCPUs (AMD EPYC).", "Together these used 6.7 vCPU-minutes."]}}